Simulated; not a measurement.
{"formula": "RbPb3Br7", "space_group": "C2/m", "property": "Bader charges", "method": {"name": "r²SCAN+rVV10, with Bader's analysis of the density", "program": "our DFT code", "known_error": "In our tests on over 100 crystals, our DFT code's and VASP's mean charges of an element differed by 0.01 e in the median, and by about 0.3 e at most, in perchlorates, where our DFT code's match a calculation with all the electrons."}, "notes": ["Sites are numbered by element in the order of the structure's list, and are given only where an element's atoms differ by 0.05 e or more.", "A Bader charge is not an oxidation state: in a salt it's usually smaller, and in an alloy it also counts how the atoms share the space.", "Our own script averages the atoms' charges, and gives any maximum of the density on a bond between two like atoms of a non-metal or metalloid to those atoms.", "The values leave out spin–orbit coupling.", "The remaining notes are on the crystal's structure and ground state.", "Without spin–orbit coupling, the gap in r²SCAN+rVV10 of a halide of Tl or Pb is typically about 10% too narrow.", "With spin–orbit coupling a gap in r²SCAN+rVV10 is usually too narrow, so it needn't be nearer the real one than the gap without."], "values": {"mean_charges_e": {"Rb": 0.87, "Pb": 1.21, "Br": -0.64}, "charges_of_unlike_sites_e": {"Br1": -0.68, "Br2": -0.63, "Br3": -0.64}, "mean_basin_volumes_Å3": {"Rb": 30.9, "Pb": 25.1, "Br": 37.7}}, "structure": {"cell": {"a": 9.478, "b": 11.106, "c": 7.329, "beta": 106.29}, "sites": [["Rb", "2a", 0, 0, 0], ["Pb", "2b", 0, 0.5, 0], ["Pb", "4h", 0, 0.2717, 0.5], ["Br", "2c", 0, 0, 0.5], ["Br", "4i", 0.3416, 0, 0.2992], ["Br", "8j", 0.1802, 0.2938, 0.2165]], "relaxed_in": "r²SCAN+rVV10", "starting_structure": "a calculated one from the Alexandria database"}, "ground_state": {"method": "r²SCAN+rVV10", "program": "our DFT code", "energy_above_hull_meV_per_atom": 50, "magnetic_order": "none"}, "run_times": {"this_property": ["Our DFT code, r²SCAN+rVV10 single point with Bader charges (11 atoms, 5×5×5 k-mesh): 11 s on 16 vCPUs (Intel Xeon)."]}}